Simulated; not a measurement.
{"formula": "MnInBr3", "space_group": "Pnma", "property": "magnetocrystalline anisotropy and orbital moments", "method": {"name": "r²SCAN with spin–orbit coupling, in the projected form, by second variation, without the spins' canting", "program": "dft", "known_error": "On insulators with first-row d³ or high-spin d⁵ ions in our tests, it missed the measured anisotropy by up to 0.35 meV per magnetic atom. On eight of those in the DFT code, second variation missed by up to 0.13 meV, which was half of that crystal's measured value, and gave the wrong sign for one with a tiny anisotropy. r²SCAN has no unique form for spins that can tilt. On 60 random magnets with small cells, in the DFT code but with older PAW data and coarser k-meshes, the spin–orbit part in its multicollinear form, which we trust less, differed from the projected form's by a median of 21%, and had the other sign for 6."}, "notes": ["These values belong to the calculated collinear order, which may well not be the real one, and another order would have others.", "The anisotropy is for 0 K, and includes the dipolar energy. We haven't tested the orbital moments against measurements.", "An element's sites are numbered as they come in the structure.", "The remaining notes are on the crystal's structure and ground state.", "In our tests on five chlorides and bromides, the gap in r²SCAN with a U was up to 1.5 eV too narrow.", "r²SCAN+U+rVV10 can choose the wrong magnetic order, or give one to a crystal that really has none."], "caution": "Some of these results are doubtful; see the notes after them.", "values": {"anisotropy_constant_MJ_per_m3": 0.01, "anisotropy_energy_meV_per_magnetic_atom": 0.0089, "easy_axis": "b", "hard_axis": "c", "direction_is_clear_of_the_known_error": false, "orbital_moments_μB": {"spins along b": {"Mn": 0.013}, "spins along a": {"Mn": 0.014}}}, "structure": {"cell": {"a": 9.398, "b": 3.961, "c": 15.195}, "sites": [["Mn", "4c", 0.1626, 0.25, 0.0559], ["In", "4c", 0.4611, 0.25, 0.8245], ["Br", "4c", 0.0241, 0.25, 0.8967], ["Br", "4c", 0.1706, 0.25, 0.4965], ["Br", "4c", 0.2792, 0.25, 0.2118]], "relaxed_in": "r²SCAN+U+rVV10 (U = 1.7 eV on Mn)", "starting_structure": "a calculated one from the Materials Project"}, "ground_state": {"method": "r²SCAN+U+rVV10", "program": "dft", "energy_above_hull_meV_per_atom": 0, "magnetic_order": "antiferromagnetic"}, "notes_on_the_results": {"notes": ["In the calculated order, spins are parallel out to 6.89 Å, and opposed in all of the Mn–Mn pairs at 7.54 Å and in none at 7.92 Å. The real crystal's pattern can be another.", "Spin–orbit coupling is added to the collinear state by second variation. In r²SCAN the spin moments within atomic spheres are Mn ±4.47, Br1 ±0.07, Br2 ±0.06, Br3 ±0.03 μB. This calculation leaves out the U, so its moments and gap differ from the ground state's. Without spin–orbit coupling, and on a rough k-mesh, the gap is about 2.1 eV.", "The easiest direction comes out as b. Spins along a cost 0.0089 meV per magnetic atom more, and along c, the hardest, 0.1395. The barrier between the first two is K = 0.0101 MJ/m³. K is less than semilocal functionals usually miss by in an insulator, so which direction is easier isn't settled.", "In meV per magnetic atom, the energy along a less that along b is made of −0.032 from spin–orbit coupling in second variation and +0.041 from the dipolar fields between the atoms (without a sample's shape). Half the change in each element's spin–orbit energy is Mn −0.014, In +0.000, Br −0.018. That splits what two elements cause together equally between them, and would add up to the first part if second order were exact.", "Orbital moments are means over a site's atoms, projected on orthogonalised (Löwdin) atomic orbitals, in second variation, and positive where parallel to the atom's spin.", "The dipolar part is summed over the spin density of the run without spin–orbit coupling. It leaves out each atom's field on itself, taking an atom to be all the points that lie nearest to it. With touching spheres as the atoms, it would be +0.040 meV per magnetic atom, in place of +0.041.", "In its projected form, r²SCAN sees the spin density only along the direction that is being tested, so a tilt of the spins away from that direction has no exchange field. Symmetry lets the spins cant when they lie along some of these directions. The projected form leaves out the energy of that canting, which can exceed the whole anisotropy, and reverse its sign. Second variation in the multicollinear form, which includes canting but can also give an ion a false anisotropy, above all one of spin ½, would make the whole energy along a less that along b +0.0097 meV per magnetic atom, in place of +0.0089.", "The finest k-mesh has 192 points, with a smearing of 0.05 eV. The directions are compared by their free energies at that smearing. The PAW data and the cutoff, of 528 eV, are the defaults of the DFT code."]}, "run_times": {"this_property": ["r²SCAN single point (20 atoms, 24 k-points, spin-polarised): 18 s on 8 vCPUs (Intel Xeon).", "NumPy and SciPy, dipolar sum over the spin density: 20 s on 8 vCPUs (Intel Xeon).", "r²SCAN single point with force-theorem magnetic anisotropy, continued from the converged state, 3 runs (20 atoms, 24 k-points, spin-polarised): from 60 s to 3.2 min (192-point k-mesh for the non-self-consistent bands) on 8 vCPUs (Intel Xeon), summing to 7.1 min.", "Together these used 62 vCPU-minutes."]}}